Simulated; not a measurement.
{"formula": "SrCoO3", "space_group": "R-3m", "property": "relaxed structure and formation energy", "method": {"name": "r²SCAN+U (U = 2.3 eV on Co)", "program": "dft", "known_error": "On oxides and halides with a U in our tests, it missed measured formation enthalpies by 0.03 eV per atom and volumes by 1% on average."}, "notes": ["A learned potential took the relaxation's first steps, and DFT finished it. No distortion of lower symmetry was looked for, except any that an order of spins or orbitals brings, so the crystal may be unstable against one.", "The hull is built from a list of measured and predicted phases of these elements, in the same method. Most of those were relaxed by a learned potential and then loosely by DFT, which in a few left the potential's cell as it was.", "The energies of the metals with a U, and of O₂, F₂ and Cl₂, each have a shift that is fitted to measured formation enthalpies.", "The states at the Fermi level are averaged over about 0.1 eV.", "The formation energy is relative to fcc Sr (ferromagnetic in r²SCAN+U, unlike the real metal; the moments lower it by about 8 meV per atom), Co's fitted energy and O₂'s fitted energy.", "A real form can lie above another if it is made at high pressure or temperature. DFT can also misrank two forms, as r²SCAN puts rutile above anatase, and hcp Co above bcc.", "r²SCAN+U can choose the wrong magnetic order, or give one to a crystal that really has none.", "With a U, an order of the d orbitals can distort a crystal far more than it really does."], "caution": "Some of these results are doubtful; see the notes after them.", "values": {"formation_energy_eV_per_atom": -1.861, "energy_above_hull_meV_per_atom": 86, "band_gap_eV": 0.0, "states_at_fermi_level_per_eV_per_atom": 0.24, "unenhanced_sommerfeld_coefficient_mJ_per_K2_per_mol_of_atoms": 0.57, "density_g_per_cm3": 5.76, "volume_Å3_per_atom": 11.22, "magnetic_order": "ferromagnetic", "kind_of_order_is_decided_in_this_method": false, "net_moment_μB_per_formula_unit": 3.01, "dimensions_of_bonding": 3, "is_polar": false, "nearest_neighbours_Å": {"Co–O": 1.91, "Sr–O": 2.7}, "neighbours": {"Sr": "12 O (6 at 2.70 and 6 at 2.72 Å) [SrO₁₂ cuboctahedron]", "Co": "6 O at 1.91 Å [CoO₆ octahedron]", "O": "2 Co at 1.91 Å (180° apart) and 4 Sr (2 at 2.70 and 2 at 2.72 Å)"}, "shortest_distances_of_other_pairs_Å": {"Sr–Co": 3.29, "Sr–Sr": 3.83, "Co–Co": 3.83}, "lowest_mixture_of_other_formulas": [{"formula": "Sr6Co5O15", "space_group": "R3", "share_of_atoms": 0.473, "formation_energy_eV_per_atom": -2.112, "structure_is_from": "the Materials Project"}, {"formula": "SrCo3O6", "space_group": "C2", "share_of_atoms": 0.364, "formation_energy_eV_per_atom": -1.619, "structure_is_by_analogy": true}, {"formula": "SrO2", "space_group": "C2/c", "share_of_atoms": 0.164, "formation_energy_eV_per_atom": -2.196, "structure_is_from": "OQMD"}], "energy_above_that_mixture_meV_per_atom": 86}, "measured": ["Measured at an unlisted temperature, in space group Pm-3m: a = 3.829 Å (Long et al., Journal of Physics Condensed Matter, 2011; COD 1551939). The relaxed volume is 0.1% smaller. The relaxed crystal is less symmetric than the measured one: its cell's shape differs by strains of up to 0.8%.", "The measured magnetic order is ferromagnetic, at 1.5 K, by neutron diffraction, on a powder (Zhu et al., arXiv:1510.07750, 2015).", "The measured net moment is 2.5 μB per formula unit, on a bulk sample (quoted by Callori et al., arXiv:1502.05192, 2015).", "The measured Curie temperature is about 305 K, on a single crystal (quoted by Jeen et al., arXiv:1308.5602, 2013).", "The measured Sommerfeld coefficient is 45.7 mJ/K² per mole of formula units, from the heat capacity, on a polycrystal (Balamurugan et al., Physical Review B, 2006).", "A real order can be non-collinear, or repeat over a longer distance than any of the few arrangements that are calculated.", "A measured moment includes the orbital part, which a calculation without spin–orbit coupling leaves out.", "Measured on SrCoO3 (Pm-3m): Sommerfeld coefficient 9.14 mJ/(K² mol of atoms) (from the heat capacity, on a polycrystal).", "Measured on SrCoO3 (perovskite, Pm-3m): density 5.605 g/cm³ (from unit-cell volume).", "Measured on SrCoO3 (cubic perovskite, Pm-3m): saturation moment per atom 0.5 μB.", "Measured on SrCoO3 (Pm-3m): volume 11.23 Å³/atom (diffraction)."], "structure": {"cell": {"a": 5.436, "c": 6.576}, "sites": [["Sr", "3a", 0, 0, 0], ["Co", "3b", 0, 0, 0.5], ["O", "9e", 0.5, 0, 0]], "relaxed_in": "r²SCAN+U (U = 2.3 eV on Co)", "before_relaxation": {"source": "a measured one from the Crystallography Open Database", "space_group": "Pm-3m", "cell": {"a": 3.829}, "sites": [["Sr", "1a", 0, 0, 0], ["Co", "1b", 0.5, 0.5, 0.5], ["O", "3c", 0, 0.5, 0.5]]}}, "notes_on_the_results": {"notes": ["One compound that might be among its lowest competing phases, Sr₅Co₄O₁₂ (from the Materials Project, space group P-3c1, with 126 atoms in its primitive cell), went uncalculated, so the energy above the hull may be too low.", "The crystal's structure is within 0.1 Å of space group Pm-3m.", "The crystal's relaxation began in space group Pm-3m with 5 atoms in the primitive cell, and didn't keep that symmetry.", "Another structure of this formula, one built by analogy with a form of BaSr₃Co₄O₁₂, in space group Pnma, lies 83 meV per atom below the crystal. That structure has a formation energy of −1.943 eV per atom and 12.1 Å³ per atom, and is listed with 20 atoms in its primitive cell. On its own mesh of k-points, that structure's gap is 1.4 eV in r²SCAN+U (a full calculation may find another magnetic order, and a gap that differs by about 1 eV).", "The SrO₂ in the mixture lies 9 meV per atom below a measured form, which is in space group I4/mmm (COD 1010114).", "The magnetic order is undecided, since the lowest states are too close to rank with confidence.", "The Co ions lie on a symmetry axis and, by a rough count from the net moment, may have their d level partly filled, and no run started from a Jahn–Teller distortion that alternates from ion to ion. So r²SCAN+U could have missed a gap that needs such a distortion, or an order of the orbitals or charges.", "Occupations of the d shells' natural orbitals, out of 1 for each spin, with U = 2.3 eV on Co: Co, majority 1.00 × 3, 0.87 × 2 and minority 0.99, 0.37 × 2, 0.24 × 2.", "The electrons with a U may settle in several states, and this is the lowest that a search found in this cell. The orbitals with a U have less symmetry than the starting structure, and the atoms were free to follow.", "The crystal comes out as a metal with its U, which suits insulators: a U favours moments, and an order of charges or orbitals that would open a gap can be missed."]}, "run_times": {"relaxation_and_ground_state": ["r²SCAN+U single point, 24 runs: from 2 s (5 atoms, 108 k-points, spin-polarised, light settings) to 97 s (10 atoms, 810 k-points, spin-polarised) on 4 vCPUs (AMD EPYC), summing to 5.8 min.", "r²SCAN+U single point (20 atoms, 256 k-points, spin-polarised, light settings): 21 s on 16 vCPUs (AMD EPYC).", "r²SCAN+U search for the lowest filling of the orbitals, 3 runs (5 atoms, 54 k-points, spin-polarised, light settings): 4 to 22 s each on 4 vCPUs (AMD EPYC), summing to 46 s.", "r²SCAN+U relaxation (5 atoms, 686 k-points, spin-polarised, 5 steps): 25 s on 4 vCPUs (AMD EPYC).", "r²SCAN+U relaxation, 7 runs (spin-polarised): from 7 s (5 atoms, 686 k-points, 3 steps) to 3.7 min (20 atoms, 192 k-points, 17 steps) on 16 vCPUs (AMD EPYC), summing to 9.1 min.", "r²SCAN+U single point with band energies (5 atoms, 2,048 k-points, bands at 371 k-points, spin-polarised): 8 s on 16 vCPUs (AMD EPYC).", "Together these used 3.0 vCPU-hours."]}}